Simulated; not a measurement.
{"formula": "MgBe2Te3", "space_group": "Cc", "property": "point defect", "of": {"defect": "Li on Be's site", "site": ["Be", "4a", 0.497, 0.2427, 0.9929]}, "method": {"name": "r²SCAN+rVV10 supercell at one k-point, searched from several starting structures in PBEsol, corrected for its size, and set against HSE06's band edges", "program": "VASP 6.6.1, with our DFT code for the band edges and the permittivity, and pydefect 0.10.1 for the correction", "known_error": "Twenty-four acceptors' levels were 0.26 eV from measured ones on average, and mostly too deep; formation energies were 0.5 eV off for Schottky and Frenkel pairs, nearly all in halides, and a like calculation of neutral oxygen vacancies was 0.8 eV off."}, "notes": ["The remaining notes are on the crystal's structure and ground state.", "The gap in r²SCAN+rVV10 is typically 20 to 30% too narrow, by our tests.", "With spin–orbit coupling a gap in r²SCAN+rVV10 is usually too narrow, so it needn't be nearer the real one than the gap without."], "caution": "Some of these results are doubtful; see the notes after them.", "values": {"host_band_gap_eV": 2.76, "stable_charges": [0, -1], "transition_levels": [{"charges": "0/-1", "above_valence_band_eV": 0.09, "below_conduction_band_eV": 2.67, "kind": "shallow acceptor"}], "formation_energy_with_fermi_level_at_valence_band_top_eV": {"0": 1.2, "-1": 1.29}, "formation_energy_with_fermi_level_in_mid_gap_eV": -0.09, "growth_for_these_energies": {"favours_the_defect": "most", "chemical_potentials_from_elements_at_0_K_eV": {"Li": -1.72, "Be": -0.83}, "in_equilibrium_with": ["the phases into which the crystal would decompose, in its place", "solid BeTe from the Materials Project", "solid MgTe from the Materials Project", "solid Li₂Te from the Materials Project", "solid MgTe₂ from the Materials Project"]}}, "structure": {"cell": {"a": 7.219, "b": 12.614, "c": 7.152, "beta": 108.58}, "sites": [["Mg", "4a", 0, 0.0862, 0], ["Be", "4a", 0.0011, 0.4165, 0.9937], ["Be", "4a", 0.497, 0.2427, 0.9929], ["Te", "4a", 0.3554, 0.3986, 0.0976], ["Te", "4a", 0.3602, 0.233, 0.6262], ["Te", "4a", 0.4034, 0.08, 0.1295]], "relaxed_in": "r²SCAN+rVV10", "starting_structure": "a calculated one from the Alexandria database"}, "ground_state": {"method": "r²SCAN+rVV10", "program": "our DFT code", "energy_above_hull_meV_per_atom": 45, "magnetic_order": "none"}, "notes_on_the_results": {"notes": ["Charges from +1 to −1 were calculated, in a supercell of 48 atoms whose images lie 11.0 Å apart. There, at one mean-value k-point, away from Γ, VASP relaxed nine defect structures with PBEsol, and then, with r²SCAN+rVV10, the best at each charge that the defect held. A relaxation stops, often at its first step in the second functional, once it is predicted to gain under 4 meV more in the first or 8 meV in the second, and that gain is counted. One that runs out of steps may have up to 50 meV left. The size correction (after Kumagai and Oba) uses a static permittivity of 8.2 to 8.3 by axis. Of two sites it is on the one that is lowest at a charge of −1, by 0.15 eV in PBEsol. Its other charges were started only there, and on another site its levels may differ.", "Aligned by the mean electrostatic potential, HSE06's valence-band top lies 0.28 eV below r²SCAN+rVV10's, and its conduction-band bottom 0.11 eV above r²SCAN+rVV10's, whose gap is 2.37 eV with the supercell's settings. These values leave out spin–orbit coupling, which narrows the ground state's gap by 0.26 eV. Unless it is said below, a deep level stays put while those edges move, so its depth changes by that edge's shift.", "The level (0/−1) is shallow: no deeper state of its hole was found by a search that began in PBEsol, and a hydrogen-like model with a calculated band mass of 0.44 free-electron masses binds it by roughly 0.088 eV.", "At a charge of −1, it has 4 Te at 2.62 to 2.67 Å, where Be had 4 Te at 2.44 to 2.51 Å.", "These energies put the crystal 45 meV per atom above its competing phases of other formulas, so it is taken as level with them, which narrows the chemical potentials' range or fixes them.", "With the Fermi level less than 1.47 eV below the conduction-band bottom its energy is below zero, so it would form until it had pushed the Fermi level back.", "Only the nearest neighbours are listed, so longer bonds may be left out. HSE06 often makes so wide a gap too narrow, by a few tenths of an eV or, in the widest, by over 2 eV, so levels may lie further from one edge or both than is given, and one just inside the true gap may be missed. The edges' error also passes into the formation energies of charged states, and of those with a shallow or localised carrier."]}, "run_times": {"this_property": ["Our DFT code, r²SCAN single point, 2 runs (12 atoms): 15 s (36 k-points) and 30 s (135 k-points) on 4 vCPUs (AMD EPYC).", "Our DFT code, r²SCAN single point with band energies (12 atoms, 36 k-points, bands at 79 k-points): 15 s on 16 vCPUs (AMD EPYC).", "Our DFT code, r²SCAN single point with band energies, 2 runs (12 atoms, 36 k-points): 17 s (bands at 8 k-points) and 21 s (bands at 20 k-points) on 4 vCPUs (AMD EPYC).", "Our DFT code, HSE06 single point with band energies (12 atoms, 36 k-points, bands at 1 k-point): 4.2 min on 16 vCPUs (Intel Xeon).", "Our DFT code, r²SCAN single point with band energies (12 atoms, 4×4×4 k-mesh, bands at 4 k-points): 16 s on 4 vCPUs (Intel Xeon 6975P-C).", "Our DFT code, r²SCAN DFPT Γ-point phonons, permittivity and Born charges with their ground state (12 atoms, 60 k-points, further k-points of its own for the field's response): 6.7 min on 4 vCPUs (Intel Xeon Platinum 8488C).", "pydefect, finite-size charge corrections, 8 runs: 2 s each on 4 vCPUs (AMD EPYC), summing to 16 s.", "Its runs, timed or not, include those on the perfect crystal, and any on an element, but not those behind its hull of competing phases."]}}